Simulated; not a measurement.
{"formula": "K3SbS4", "space_group": "Cmc2_1", "property": "the optical frequencies, with the atoms that move in each", "method": {"name": "lattice dynamics at Γ, starting from the crystal as relaxed in PBE", "program": "our DFT code", "run_in": "PBE", "as_run": ["Our DFT code calculated the vibrations at Γ by perturbation theory in PBE, for the relaxed crystal."], "in_general": "The harmonic frequencies at the zone centre of the primitive cell are calculated in the ground state's own method and magnetic order, for a metal or an insulator. They leave out the longitudinal shift, anharmonicity and the rest of the zone, so they can't show that a crystal is stable. Against 15 or more crystals' measurements, r²SCAN's and HSE06's highest frequency was typically 2 or 3% off, more if soft. Our DFT code gives the force constants, or VASP the forces on displaced atoms, from which our own scripts take them. The scripts impose the crystal's symmetry and the acoustic sum rule, and find the modes."}, "notes": ["Our DFT code calculated the vibrations at Γ by perturbation theory in PBE, for the relaxed crystal."], "caution": "Some of these results are doubtful; see the notes after them.", "structure": {"cell": {"a": 10.898, "b": 11.551, "c": 7.823}, "sites": [["K", "4a", 0, 0.1953, 0], ["K", "8b", 0.2193, 0.4632, 0.0059], ["Sb", "4a", 0, 0.2577, 0.5013], ["S", "4a", 0, 0.0744, 0.3636], ["S", "4a", 0, 0.4072, 0.2927], ["S", "8b", 0.1774, 0.2744, 0.6743]], "relaxed_in": "PBE", "starting_structure": "a measured one from the Crystallography Open Database"}, "values": {"lowest_optical_vibration_at_Γ_in_cm⁻¹": -3, "highest_vibration_at_Γ_without_the_longitudinal_shift_in_cm⁻¹": 362}, "notes_on_the_results": {"notes": ["Optical vibrations at Γ in cm⁻¹, each with the element that has the largest share of its kinetic energy: 3i (74% K), 47 (82% K), 47 (44% K), 51 (44% Sb), 52 (83% K), 52 (39% Sb), 56 (61% K), 73 (78% K), 74 (81% K), 84 (52% K), 85 (52% S), 92 (54% S), 96 (85% K), 103 (47% K), 103 (63% S), 105 (82% S), 105 (87% K), 111 (71% K), 119 (77% K), 119 (51% K), 122 (77% K), 123 (57% K), 123 (79% K), 126 (78% K), 128 (59% K), 129 (64% K), 136 (60% K), 160 (96% S), 160 (95% S), 164 (93% S), 164 (99% S), 175 (77% S), 176 (78% S), 176 (80% S), 182 (84% S), 183 (79% S), 184 (81% S), 338 (99% S), 339 (99% S), 346 (76% S), 349 (77% S), 353 (76% S), 355 (73% S), 358 (73% S), 362 (72% S). In a polar crystal these are the transverse frequencies.", "The lowest frequency is too near zero to tell whether the crystal would distort, since for such a vibration a real one under 20 cm⁻¹ can't be told from an imaginary one.", "By site, the lowest vibration's kinetic energy is 53% K1, 20% S3 and 20% K2.", "With an imaginary vibration, no element's frequency in step with its copies is given, nor the root mean square of all."], "on_the_method": {"caveats": ["The lowest frequency is too near zero to tell whether the crystal would distort, since for such a vibration a real one under 20 cm⁻¹ can't be told from an imaginary one."]}}, "run_times": {"this_calculation": ["Our DFT code, PBE DFPT Γ-point phonons with their ground state (16 atoms, 32 k-points): 2.1 min on 16 vCPUs (AMD EPYC)."]}}